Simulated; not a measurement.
{"formula": "HfTi2Mo", "space_group": "P4/mmm", "property": "optical response and colour of a metal", "method": {"name": "r²SCAN", "program": "dft", "known_error": "In our tests on 21 metals, its reflectance near 633 nm missed the measured one by 4 percentage points in the median, but by 19 to 28 in copper, TiN and AuAl₂, and in an earlier test by 38 in VN."}, "notes": ["The spectrum is that of independent particles, without local fields or spin–orbit coupling. The free electrons' damping isn't calculated, but taken as 0.1 eV. The transitions between bands are smeared by 0.1 eV, and their lifetimes, which would smooth peaks and dips, are left out.", "A reflectance is a flat surface's at normal incidence, and the colour is that of its mirror reflection in daylight. They and ε are means over polarisations. The film is free-standing and has that mean ε, and the sunlight is AM1.5G. The sphere is far smaller than the wavelength, and a value for a range is a mean over photon energy.", "The lowest plasmon is taken as the first energy at which ε₁ rises through zero with an ε₂ under 2, or under 5 if that zero is sharp. The strongest peak of energy loss can lie far higher. Over 8 eV ε₁ often grazes zero, so the plasmon can be many eV wide, and another zero could have counted. Its energy hasn't been tested against measurement."], "values": {"unscreened_plasma_energy_of_free_electrons_eV": 4.92, "least_unscreened_plasma_energy_over_polarisations_eV": 3.97, "polarisation_of_plasmon_and_onset": "across c", "lowest_plasmon_eV": 14.12, "interband_onset_eV": null, "reflectance_percent": {"450 nm": 53, "550 nm": 54, "633 nm": 58, "650 nm": 59}, "permittivity_at_633_nm": {"ε1": -2.0, "ε2": 23}, "interband_ε2": {"0.5 eV": 74, "0.75 eV": 52, "1 eV": 29, "1.25 eV": 23, "1.5 eV": 26, "2 eV": 22, "3 eV": 17, "5 eV": 11}, "plasmonic_quality_−ε1/ε2_at_633_nm": 0.09, "colour_CIELAB": {"L*": 79, "a*": 1, "b*": 2, "C*": 2}, "sunlight_absorbed_by_an_opaque_piece_percent": 39, "daylight_through_a_10_nm_film_percent": 20, "width_of_hyperbolic_range_eV": 0.0, "absorption_of_a_small_sphere_in_water_um2_per_um3": {"400 to 700 nm": 13, "700 to 1350 nm": 5.0}, "mean_interband_ε2_from_800_to_2500_nm": 37}, "structure": {"cell": {"a": 3.235, "c": 6.799}, "sites": [["Hf", "1a", 0, 0, 0], ["Ti", "2h", 0.5, 0.5, 0.2894], ["Mo", "1b", 0, 0, 0.5]], "relaxed_in": "r²SCAN", "starting_structure": "a calculated one from the Alexandria database"}, "ground_state": {"method": "r²SCAN", "program": "dft", "energy_above_hull_meV_per_atom": 71, "magnetic_order": "none"}, "notes_on_the_results": {"notes": ["The free electrons' plasma energy is 4.92 eV (5.3 across c and 4.0 along c). The plasmon is given for light polarised across c, where the crystal conducts best. That polarisation's ε₁ first rises through zero at 1.45 eV, but with an ε₂ of 24 that is too damped to count as a plasmon. The lowest zero that is sharp, or has little loss, is the plasmon at 14.12 eV.", "Up to 8 eV, the mean ε₂ of the transitions between bands has a local peak of 20 at 3.7 eV. For light polarised across c, the ε₂ of the transitions between bands is already over 1 at 0.3 eV, the lowest energy that is looked at, so no onset is given. A clear window, in which it stays under 1 just above the plasmon, is looked for only where the plasmon lies under 5 eV.", "At 633 nm, depending on the polarisation, it reflects 56% across c and 61% along c, a contrast of 5 points.", "The absorption of a small sphere of it in water has no strong, clear peak between 0.5 and 5 eV, but rises to 46 μm² per μm³ by 5 eV. The sphere's plasmon needs ε₁ near −3.5 and a small ε₂.", "From 2.57 eV to 3.67 eV, ε₁ is negative for one polarisation and positive for another, and that is the widest of several such stretches. But to count as hyperbolic it has to be larger in size than ε₂ in both, and no such range is 0.05 eV wide. Within that stretch it comes nearest at 3.56 eV, where ε is 3.0 + 21i across c and −2.3 + 17i along c.", "The remaining notes are on the crystal's structure and ground state.", "Another structure of this formula, one from Alexandria in space group Immm, lies 51 meV per atom below the crystal."]}, "run_times": {"this_property": ["r²SCAN single point with independent-particle optics (4 atoms, 784 k-points, 196-point k-mesh for the optics, 76 bands, k·p interpolation between the k-points): 28 s on 4 vCPUs (Intel Xeon)."]}}